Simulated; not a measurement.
{"formula": "Mg2V2O7", "space_group": "P2_1/c", "property": "Seebeck coefficient against doping and temperature", "of": {"carriers": "holes"}, "method": {"name": "Boltzmann equation at a constant relaxation time, on r²SCAN's bands with spin–orbit coupling", "program": "The DFT code and BoltzTraP2 26.3.1", "known_error": "In our only tests with gaps over 1 eV in r²SCAN, on three oxides and TiCoSb, whose gaps reach 2.2 eV, it fell short of all 14 measured coefficients, typically by a third. Our checks add no k-points between the lines that a note describes, so a value can occasionally be off by several times what they show, above all where many bands cross near an edge, as in a supercell."}, "notes": ["Each mass is that of one parabolic band with as many holes and the same conductivity or Seebeck coefficient.", "The values without an axis are for grains of all orientations side by side. In so low a symmetry the axes are the conductivity's principal ones, which are found anew at each doping and temperature.", "While one sign of carrier conducts, the coefficient depends on how the relaxation time changes with energy, and not on its length. The second set of values has scattering in proportion to the density of states, which in doped crystals missed measurements by more, nearly always falling short, and sometimes had the wrong sign.", "Doping only moves the Fermi level in the static crystal's bands, which is crude at 10²¹ per cm³. Phonon drag and polarons are left out, and whether the crystal can be so doped or so heated isn't calculated.", "The remaining notes are on the crystal's structure and ground state.", "In our tests on thirteen oxides of pentavalent V, the gap in r²SCAN was from 13% narrower than the measured one to 30% wider, and more often wider."], "caution": "Some of these results are doubtful; see the notes after them.", "values": {"net_doping_per_cm3": [1e+18, 1e+19, 1e+20, 1e+21], "seebeck_coefficient_microvolt_per_K": {"300 K": [724, 525, 328, 137], "600 K": [786, 588, 390, 193], "900 K": [823, 624, 426, 228]}, "seebeck_coefficient_with_scattering_by_density_of_states_microvolt_per_K": {"300 K": [683, 485, 288, 105], "600 K": [756, 557, 359, 163], "900 K": [796, 598, 399, 202]}, "seebeck_coefficient_by_axis_microvolt_per_K": {"best conducting": {"300 K": [739, 540, 342, 144], "600 K": [785, 587, 388, 188], "900 K": [820, 621, 423, 224]}, "second": {"300 K": [720, 521, 323, 130], "600 K": [785, 586, 388, 192], "900 K": [820, 622, 423, 226]}, "third": {"300 K": [704, 505, 309, 133], "600 K": [791, 592, 395, 202], "900 K": [832, 633, 435, 238]}}, "conductivity_over_relaxation_time_1e18_per_ohm_m_s": {"300 K": [0.0046, 0.046, 0.45, 3.9], "600 K": [0.003, 0.03, 0.29, 2.6], "900 K": [0.0021, 0.021, 0.21, 1.9]}, "conductivity_over_relaxation_time_by_axis_1e18_per_ohm_m_s": {"best conducting": {"300 K": [0.0057, 0.057, 0.57, 5.4], "600 K": [0.0039, 0.039, 0.39, 3.5], "900 K": [0.0027, 0.027, 0.27, 2.5]}, "second": {"300 K": [0.0045, 0.045, 0.45, 3.8], "600 K": [0.0029, 0.029, 0.28, 2.5], "900 K": [0.002, 0.02, 0.2, 1.8]}, "third": {"300 K": [0.0034, 0.034, 0.33, 2.6], "600 K": [0.0021, 0.021, 0.21, 1.9], "900 K": [0.0016, 0.016, 0.15, 1.4]}}, "fermi_level_below_the_valence_band_top_eV": {"300 K": [-0.16, -0.1, -0.04, 0.03], "600 K": [-0.38, -0.26, -0.14, -0.01], "900 K": [-0.62, -0.44, -0.26, -0.07]}, "conductivity_mass_in_electron_masses": {"300 K": [6.2, 6.2, 6.3, 7.2], "600 K": [9.5, 9.5, 9.6, 11], "900 K": [13, 13, 14, 15]}, "seebeck_mass_in_electron_masses": {"300 K": [5.9, 5.9, 5.9, 5.4], "600 K": [4.8, 4.8, 4.8, 4.5], "900 K": [4.3, 4.3, 4.2, 4.1]}, "highest_power_factor_over_relaxation_time_1e10_W_per_m_K2_s": {"300 K": 7.9, "600 K": 9.8, "900 K": 10}, "doping_at_that_power_factor_per_cm3": {"300 K": 6e+20, "600 K": 1e+21, "900 K": 1e+21}, "seebeck_coefficient_at_that_power_factor_microvolt_per_K": {"300 K": 180, "600 K": 193, "900 K": 228}, "gap_of_these_bands_eV": 3.56}, "structure": {"cell": {"a": 6.602, "b": 8.388, "c": 9.457, "beta": 100.71}, "sites": [["Mg", "4e", 0.1469, 0.1215, 0.4637], ["Mg", "4e", 0.3077, 0.1105, 0.1811], ["V", "4e", 0.1931, 0.02, 0.8143], ["V", "4e", 0.3595, 0.7419, 0.0308], ["O", "4e", 0.0288, 0.0781, 0.2472], ["O", "4e", 0.149, 0.6216, 0.9956], ["O", "4e", 0.1718, 0.1309, 0.9598], ["O", "4e", 0.2519, 0.1406, 0.6845], ["O", "4e", 0.3226, 0.6278, 0.652], ["O", "4e", 0.3917, 0.6297, 0.3767], ["O", "4e", 0.4295, 0.1307, 0.399]], "relaxed_in": "r²SCAN", "starting_structure": "a measured one from the Crystallography Open Database"}, "ground_state": {"method": "r²SCAN", "program": "dft", "energy_above_hull_meV_per_atom": 0, "magnetic_order": "none"}, "notes_on_the_results": {"notes": ["The holes are so heavy that they may hop rather than move in bands, which the calculation assumes.", "The bands have a gap of 3.56 eV, against a gap of 3.56 eV without spin–orbit coupling.", "Within 0.3 eV of their top, the valence bands have maxima at a point near k = (0.18, 0, 0.06) (2 valleys), at Γ (one valley, 0.03 eV lower), at a point near k = (0, 0.25, 0.5) (2 valleys, 0.18 eV lower), at a point near k = (0.2, 0.4, 0.23) (2 valleys, 0.23 eV lower) and further off at other points. Here k is in the reciprocal axes of the conventional cell. Valleys with a barrier of under 15 meV between them count as one. Where two bands cross, the interpolation can make the crossing look like a valley.", "The sums count the calculated bands' states within 1.2 eV of the band edges, with BoltzTraP2's limit on the Fermi function's argument (fd._FD_XMAX) set to 60. For the second set, our script finds the mean squared velocity at each energy in bins of 0.005 meV, on up to eight randomly shifted k-meshes.", "BoltzTraP2 interpolated the bands from 217 k-points that symmetry leaves distinct, and misses further points near the edges by about 1 meV. The crystal's lattice planes lie up to 9.3 Å apart, so each k-point near a band edge was put on a line of 12 across the zone, at right angles to those planes. As a check, the sums were repeated with lines of half as many, and with a Fourier series that is smoother from one line to the next, each time with other random shifts. That changes the given tables of Seebeck coefficients and conductivities by 4% or less, with a coefficient's size taken as at least 86 μV/K and at most 500.", "The highest power factor is sought among the dopings of 10¹⁷ to 10²¹ per cm³ that give the coefficient the carriers' own sign, and leave the Fermi level within 0.5 eV of the gap. At 600 and 900 K it is still rising at one of those limits."]}, "run_times": {"this_property": ["r²SCAN+SOC single point with band energies, 2 runs (44 atoms, 24 k-points): 57 s (bands at 26 k-points) and 78 s (bands at 47 k-points) on 16 vCPUs (AMD EPYC).", "r²SCAN+SOC single point with band energies, 2 runs (44 atoms, 24 k-points, bands at 89 k-points): 2.1 to 2.2 min each on 16 vCPUs (Intel Xeon).", "BoltzTraP2, band interpolation and Boltzmann transport, 3 runs (44 atoms, 43 bands): from 21 s to 27 s (both of those: 217 irreducible k-points) on 4 vCPUs (AMD EPYC), summing to 70 s.", "BoltzTraP2, band interpolation and search for valleys (44 atoms, 43 bands, 45 irreducible k-points): 2 s on 4 vCPUs (AMD EPYC).", "Together these used 1.8 vCPU-hours."]}}